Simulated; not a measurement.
{"formula": "Na2CuPd2O6", "space_group": "C2/m", "property": "orbital make-up of the electronic states", "method": {"name": "r²SCAN+U (U = 3 eV on Cu), with Löwdin's projections of the states", "program": "our DFT code", "known_error": "In our tests on eleven compounds of Cr to Ni, VASP's U, which acts on other orbitals than our DFT code's, gave the d states 1 to 9 points more of the valence edge, in one made the lowest empty state another band's, and moved the d states' centre up by up to 0.4 eV and the anion's p down by up to 0.6 in the five where those were compared, while another choice of orbitals often changes a share by 10 to 60% of itself."}, "notes": ["Our DFT code projects the states on free atoms' orbitals, made orthogonal by Löwdin's method, and our own script averages over energy, so counts and shares are approximate.", "A shell's centre is the mean energy of the middle 80% of its filled states, over all its element's atoms, and its marks are the means around their 10% and 90% points. Its count includes its share of the bonds, so a formally empty shell has one too.", "What a shell has below the lowest energy that is counted, as in the 2s bands of N, O and F, is left out, so its count can be short.", "Energies are from the valence-band top, and states are counted down to −12 eV. A shell may have gaps between its marks, so its centre is a mean and needn't be a level. Weight in a distant band can pull a mark far out, and the centre too.", "The U lowers the filled states of the shell that it acts on and raises the empty ones, so these figures depend on its size.", "The shares of the highest filled and the lowest empty state are means over any states that are degenerate with them. Those within 0.3 eV can differ, since a flatter band nearby can outweigh that state.", "The rest of the states lies in shells that aren't named, such as most elements' outer s, or in no orbital, as between the atoms. Most metals' empty p shells aren't projected on, so their neighbours' counts and shares take in part of that weight.", "The remaining notes are on the crystal's structure and ground state.", "In our tests on ten oxides and oxychlorides of divalent Cu, the gap in r²SCAN with a U missed measured ones by 0.4 eV on average, and was from 1.0 too narrow to 0.4 too wide.", "r²SCAN+U can choose the wrong magnetic order, or give one to a crystal that really has none.", "Where Cu is beyond divalent, the gap and the moments can be false: r²SCAN with a U gave both to LaCuO₃, whose films are paramagnetic metals (Wang et al., arXiv:2504.07369, 2025)."], "caution": "The crystal's structure or ground state is in some doubt; see the notes after the results.", "values": {"filled_shells": {"Cu 3d": {"electrons_per_atom": 9.2, "centre_eV": -3.39, "lower_mark_eV": -5.7, "upper_mark_eV": -1.2}, "Pd 4d": {"electrons_per_atom": 7.9, "centre_eV": -3.92, "lower_mark_eV": -6.3, "upper_mark_eV": -1.0}, "O 2p": {"electrons_per_atom": 5.0, "centre_eV": -3.21, "lower_mark_eV": -6.0, "upper_mark_eV": -0.8}}, "shares_within_0.3_eV_of_the_valence_band_top_percent": {"O 2p": 58, "Cu 3d": 33, "Pd 4d": 6, "the rest": 3}, "shares_within_0.3_eV_of_the_conduction_band_bottom_percent": {"Pd 4d": 44, "O 2p": 43, "Cu 3d": 2, "the rest": 11}, "shares_of_the_highest_filled_state_percent": {"O 2p": 60, "Cu 3d": 31, "Pd 4d": 6, "the rest": 2}, "shares_of_the_lowest_empty_state_percent": {"Pd 4d": 45, "O 2p": 40, "Cu 3d": 2, "the rest": 13}}, "structure": {"cell": {"a": 5.161, "b": 9.302, "c": 5.626, "beta": 107.04}, "sites": [["Na", "4g", 0, 0.1597, 0], ["Cu", "2c", 0, 0, 0.5], ["Pd", "4h", 0, 0.3346, 0.5], ["O", "4i", 0.2652, 0, 0.3142], ["O", "8j", 0.234, 0.1798, 0.6986]], "relaxed_in": "r²SCAN+U (U = 3 eV on Cu)", "starting_structure": "a calculated one from the Alexandria database"}, "ground_state": {"method": "r²SCAN+U", "program": "our DFT code", "energy_above_hull_meV_per_atom": 0, "magnetic_order": "antiferromagnetic"}, "notes_on_the_results": {"notes": ["The remaining notes are on the crystal's structure and ground state.", "The electrons with a U may settle in several states, and this is the lowest that a search found in this cell."]}, "run_times": {"this_property": ["Our DFT code, r²SCAN+U single point with density of states (22 atoms, 75 k-points, 847-point k-mesh for the density of states, spin-polarised): 2.3 min on 16 vCPUs (Intel Xeon)."]}}